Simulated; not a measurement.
{"formula": "MgRh3Si7", "space_group": "R-3c", "property": "optical response and colour of a metal", "method": {"name": "r²SCAN", "program": "dft", "known_error": "In our tests on 21 metals, its reflectance near 633 nm missed the measured one by 4 percentage points in the median, but by 19 to 28 in copper, TiN and AuAl₂, and in an earlier test by 38 in VN."}, "notes": ["The spectrum is that of independent particles, without local fields or spin–orbit coupling. The free electrons' damping isn't calculated, but taken as 0.1 eV. The transitions between bands are smeared by 0.1 eV, and their lifetimes, which would smooth peaks and dips, are left out.", "A reflectance is a flat surface's at normal incidence, and the colour is that of its mirror reflection in daylight. They and ε are means over polarisations. The film is free-standing and has that mean ε, and the sunlight is AM1.5G. The sphere is far smaller than the wavelength, and a value for a range is a mean over photon energy. The dip is the lowest clear local minimum from 390 to 750 nm, and its place is only rough.", "The lowest plasmon is taken as the first energy at which ε₁ rises through zero with an ε₂ under 2, or under 5 if that zero is sharp. The strongest peak of energy loss can lie far higher. Over 8 eV ε₁ often grazes zero, so the plasmon can be many eV wide, and another zero could have counted. Its energy hasn't been tested against measurement."], "values": {"unscreened_plasma_energy_of_free_electrons_eV": 3.01, "least_unscreened_plasma_energy_over_polarisations_eV": 2.94, "polarisation_of_plasmon_and_onset": "none, as they are those of the mean ε", "lowest_plasmon_eV": 20.28, "interband_onset_eV": null, "reflectance_percent": {"450 nm": 51, "550 nm": 47, "633 nm": 48, "650 nm": 48}, "permittivity_at_633_nm": {"ε1": 12, "ε2": 19}, "dip_in_reflectance": {"wavelength_nm": 520, "reflectance_percent": 46}, "interband_ε2": {"0.5 eV": 31, "0.75 eV": 9.0, "1 eV": 11, "1.25 eV": 16, "1.5 eV": 23, "2 eV": 19, "3 eV": 20, "5 eV": 15}, "colour_CIELAB": {"L*": 74, "a*": 2, "b*": -3, "C*": 4}, "sunlight_absorbed_by_an_opaque_piece_percent": 51, "daylight_through_a_10_nm_film_percent": 23, "width_of_hyperbolic_range_eV": 0.0, "absorption_of_a_small_sphere_in_water_um2_per_um3": {"400 to 700 nm": 9.1, "700 to 1350 nm": 3.5}, "mean_interband_ε2_from_800_to_2500_nm": 16}, "structure": {"cell": {"a": 7.518, "c": 19.754}, "sites": [["Mg", "6b", 0, 0, 0], ["Rh", "18e", 0.3243, 0, 0.25], ["Si", "6a", 0, 0, 0.25], ["Si", "36f", 0.0114, 0.2007, 0.1371]], "relaxed_in": "r²SCAN", "starting_structure": "a calculated one from the Alexandria database"}, "ground_state": {"method": "r²SCAN", "program": "dft", "energy_above_hull_meV_per_atom": 41, "magnetic_order": "none"}, "notes_on_the_results": {"notes": ["The free electrons' plasma energy is 3.01 eV (2.9 across c and 3.1 along c). The mean ε₁ first rises through zero at 0.76 eV, but with an ε₂ of 11 that is too damped to count as a plasmon. The lowest zero that is sharp, or has little loss, is the plasmon at 20.28 eV.", "Up to 8 eV, the mean ε₂ of the transitions between bands has local peaks of 23 at 1.6 eV and 22 at 2.8 eV. It is already over 1 at 0.3 eV, the lowest energy that is looked at, so no onset is given. A clear window, in which it stays under 1 just above the plasmon, is looked for only where the plasmon lies under 5 eV.", "At 633 nm, depending on the polarisation, it reflects 50% across c and 42% along c, a contrast of 8 points.", "Between 0.5 and 5 eV, a small sphere of it in water absorbs with its most prominent peak at 0.76 eV, where its cross-section for each volume is 6.9 μm² per μm³ and ε is −0.56 + 10i for the polarisation that absorbs most. By 5 eV that cross-section has risen further, to 35. The sphere's plasmon needs ε₁ near −3.5 and a small ε₂.", "From 4.25 eV to 4.74 eV, ε₁ is negative for one polarisation and positive for another. But to count as hyperbolic it has to be larger in size than ε₂ in both, and no such range is 0.05 eV wide. Within that stretch it comes nearest at 4.60 eV, where ε is 1.7 + 16i across c and −0.88 + 13i along c."]}, "run_times": {"this_property": ["r²SCAN single point with independent-particle optics (22 atoms, 6×6×6 k-mesh, 219 bands, k·p interpolation between the k-points): 50 s on 16 vCPUs (AMD EPYC)."]}}